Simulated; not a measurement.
{"formula": "ZrO2", "space_group": "Pca2_1", "property": "point defect", "of": {"defect": "Cl on O's site", "site": ["O", "4a", 0.1342, 0.4323, 0.3582]}, "method": {"name": "r²SCAN supercell at one k-point, searched from several starting structures in PBEsol, corrected for its size, and set against HSE06's band edges, with the energies of the states that are stable or nearly so from a larger supercell of 192 atoms", "program": "VASP 6.6.1, with our DFT code for the band edges and the permittivity, and pydefect 0.10.1 for the correction", "known_error": "Twenty donors' levels were 0.15 eV from measured ones on average, but the seven deeper than 0.1 eV were 0.4 off and the worst 1.4; formation energies were 0.5 eV off for Schottky and Frenkel pairs, nearly all in halides, and a like calculation of neutral oxygen vacancies was 0.8 eV off; those tests had no larger supercell."}, "notes": ["The remaining notes are on the crystal's structure and ground state.", "The gap in r²SCAN is typically 20 to 30% too narrow, by our tests."], "caution": "Some of these results are doubtful; see the notes after them.", "structure": {"cell": {"a": 5.287, "b": 5.073, "c": 5.098}, "sites": [["Zr", "4a", 0.0306, 0.2336, 0], ["O", "4a", 0.1342, 0.4323, 0.3582], ["O", "4a", 0.2294, 0.9637, 0.7512]], "relaxed_in": "r²SCAN", "starting_structure": "a calculated one from the Materials Project"}, "values": {"host_band_gap_eV": 5.5, "stable_charges": [1, 0, -1], "further_charges_may_be_stable": true, "transition_levels": [{"charges": "+1/0", "above_valence_band_eV": 4.75, "below_conduction_band_eV": 0.75, "kind": "electron localised at the defect"}, {"charges": "0/-1", "above_valence_band_eV": null, "below_conduction_band_eV": null}], "formation_energy_with_fermi_level_at_valence_band_top_eV": {"+1": -1.85, "0": 2.9, "-1": 7.93}, "formation_energy_with_fermi_level_in_mid_gap_eV": 0.9, "growth_for_these_energies": {"favours_the_defect": "most", "chemical_potentials_from_elements_at_0_K_eV": {"Cl": -2.72, "O": -5.37}, "in_equilibrium_with": ["solid ZrCl₂ from the Materials Project"]}, "unpaired_electrons": {"+1": 0, "0": 1, "-1": 0}, "capture_of_a_carrier": {"charge_before": 0, "captures": "hole", "zero_phonon_line_eV": 4.75, "relaxation_energy_eV": 0.69, "mean_phonon_energy_meV": 69, "huang_rhys_factor": 10.0, "classical_barrier_to_nonradiative_capture_eV": 5.95, "emission_peak_if_radiative_eV": 4.06, "emission_width_at_300_K_eV": 0.55}}, "ground_state": {"method": "r²SCAN", "program": "our DFT code", "energy_above_hull_meV_per_atom": 17, "magnetic_order": "none"}, "notes_on_the_results": {"notes": ["Charges from +1 to −3 were calculated, in a supercell of 96 atoms whose images lie 10.6 Å apart. There, at one mean-value k-point, away from Γ, VASP relaxed 36 defect structures with PBEsol, and then, with r²SCAN, the best at each charge that the defect held. A relaxation stops, often at its first step in the second functional, once it is predicted to gain under 4 meV more in the first or 8 meV in the second, and that gain is counted. One that runs out of steps may have up to 50 meV left. The size correction (after Kumagai and Oba) uses a static permittivity of 22 to 28 by axis. Each of two sites of O had its own search through the charges. The numbers here are for the site O1, on which the defect costs least in r²SCAN, to within 0.05 eV, at a charge of 0.", "Aligned by the mean electrostatic potential, HSE06's valence-band top lies 0.73 eV below r²SCAN's, and its conduction-band bottom 0.38 eV above r²SCAN's, whose gap is 4.39 eV with the supercell's settings. Unless it is said below, a deep level stays put while those edges move, so its depth changes by that edge's shift.", "With r²SCAN, VASP also relaxed the states that are stable or nearly so in a larger supercell, of 192 atoms whose images lie 14.4 Å apart, and corrected them likewise. That changed their energies by +0.02 eV at +1, 0.00 eV at 0 with the electron trapped, +0.10 eV at −1 and +0.23 eV at −3. The results include those changes, while the structures, the relaxation that follows a capture and any other state's energy are the first cell's. Counting from the valence-band top, the first cell alone gave (+1/0) at 4.77 eV; (0/−1) unsettled at 4.94 eV; (−1/−3) unsettled at 5.10 eV.", "At the level (+1/0) the electron is localised on a single Zr (one with 1 Cl and 6 O neighbours). Its energy is taken from the orbital that it fills, in the distorted cell with that orbital empty, since r²SCAN would spread it out, and moves with the conduction-band bottom from r²SCAN to HSE06. The level (0/−1) isn't settled, since if the localised electron comes out too deep, it comes out too near the conduction band. The crossing (+1/−1) doesn't depend on that, and lies 4.89 eV above the valence-band top.", "At a charge of +1, it has 3 Zr at 2.39 to 2.52 Å and 6 O at 2.58 to 2.90 Å, where O had 3 Zr at 2.04 to 2.16 Å and 6 O at 2.54 to 3.00 Å, and lies 0.3 Å off the site. At a charge of −1, it has 3 Zr at 2.43 to 2.54 Å and 6 O at 2.62 to 2.86 Å, where O had 3 Zr at 2.04 to 2.16 Å and 6 O at 2.54 to 3.00 Å, and lies 0.3 Å off the site. At a charge of −3, it has 3 Zr at 2.42 to 2.57 Å and 7 O at 2.63 to 2.95 Å, where O had 3 Zr at 2.04 to 2.16 Å and 7 O at 2.54 to 3.00 Å, and lies 0.3 Å off the site. At a charge of 0 the defect has the localised electron. 52% of its orbital is on one Zr, with 9% on another Zr nearby. The first Zr's 6 bonds to O, of 2.04 to 2.23 Å, change by between −0.03 and +0.11 Å, and its bond to Cl, of 2.39 Å, hardly changes.", "At a charge of 0 the defect can capture a hole from the valence-band top, which frees 4.75 eV. The atoms then move, by 1.5 amu^½ Å in mass-weighted distance, and give 0.69 eV to phonons, so the emission peaks at 4.06 eV. Of that relaxation, 0.26 eV is the correction for the cell's size, mostly for the ions' polarisation beyond it. The motion and its forces are only those within the cell. By the forces that set off that motion, the phonons' mean energy is 69 meV, and so the Huang–Rhys factor is 10. That makes the band 0.51 eV wide at half its height in the cold, and 0.55 eV at 300 K. The two states' parabolas cross 6.0 eV up, which is the classical barrier to capture without light. Any error in HSE06's gap passes into these energies. Stiff modes rule the phonons' mean energy, so the Huang–Rhys factor is a lower bound. The hole is taken from its band's edge, though by this method it first traps itself in this crystal, by 0.52 eV, which would lower the zero-phonon line by as much. In our tests in GaN, this method's emission peaks were 0.15 to 0.9 eV too low.", "The levels on the other site are only for information, and are from r²SCAN's energies in the first supercell, counted from HSE06's valence-band top. On O2 it costs 0.84 eV more in mid-gap, and has (+1/0) at 4.60 eV; (0/−1) unsettled at 4.79 eV.", "These further numbers aren't settled. A state at a charge of −2 isn't counted, since this method can't put a further, loosely held electron on the same footing as the trapped first one. If it is counted, then by r²SCAN's own states, at +1, 0, −1, −2 and −3, without the trapped one, the metastable (−2/−3) lies 0.48 eV below the conduction-band bottom. A carrier in a wide orbital is counted from its band edge there, and moves with it from r²SCAN to HSE06. The energy of so spread an electron depends on the cell. At its one k-point, the perfect crystal's lowest empty level lies 0.04 eV above the conduction-band bottom.", "At a charge of −3, but for the move of the conduction-band bottom to HSE06's, electrons are bound hardly more deeply than in the perfect crystal, if at all, and may lie on the host. So that charge isn't counted. By this method an electron also traps itself in the perfect crystal, by perhaps 0.28 eV, so no more than the rest of its depth binds it to the defect. Whether a charge more negative than −1 is stable isn't known, since that turns on an energy that this method can't give.", "These numbers aren't settled, and are only for information. With the Fermi level at the valence-band top, the formation energy came out at 18.27 eV at a charge of −3. Counted from the valence-band top, the runs put the level (0/−1) at 5.04 eV and the level (−1/−3) at 5.17 eV.", "Cl₂ and O₂ are taken as no richer than at 1000 K and 1 bar, and all else is at 0 K. With the Fermi level less than 1.85 eV above the valence-band top its energy is below zero, so it would form until it had pushed the Fermi level back.", "The charge 0 is stable by only 0.14 eV, which is within this method's error, so it may not be stable at all. Only the nearest neighbours are listed, so longer bonds may be left out. An element's sites are numbered in the order in which the structure lists them. HSE06 often makes so wide a gap too narrow, by a few tenths of an eV or, in the widest, by over 2 eV, so levels may lie further from one edge or both than is given, and one just inside the true gap may be missed. The edges' error also passes into the formation energies of charged states, and of those with a shallow or localised carrier.", "The remaining notes are on the crystal's structure and ground state.", "The crystal lies 17 meV per atom above another structure of this formula, a measured one (COD 2300296) in space group P2_1/c."]}, "run_times": {"this_property": ["Our DFT code, r²SCAN single point (12 atoms, 72 k-points): 4 s on 4 vCPUs (AMD EPYC).", "Our DFT code, HSE06 single point with band energies (12 atoms, 36 k-points, bands at 8 k-points): 55 s on 16 vCPUs (Intel Xeon).", "Our DFT code, r²SCAN single point with band energies (12 atoms, 128 k-points, bands at 4 k-points): 6 s on 4 vCPUs (AMD EPYC).", "Our DFT code, r²SCAN DFPT Γ-point phonons, permittivity and Born charges with their ground state (12 atoms, 72 k-points, further k-points of its own for the field's response): 13 s on 16 vCPUs (AMD EPYC).", "pydefect, finite-size charge corrections, 54 runs: 2 to 6 s each on 4 vCPUs (AMD EPYC), summing to 2.4 min.", "Its runs, timed or not, include those on the perfect crystal, and any on an element, but not those behind its hull of competing phases."]}}